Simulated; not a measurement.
{"step": "AlH(CH3)2Cl* → Al(CH3)2Cl* + H*", "face": "θ-CuAl₂(001)", "about": "Part of a network of reactions for the thermal atomic layer deposition of CuAl2 on itself. The slab was cut from the crystal at rev-vdW-DF2's lattice (a = 6.044, c = 4.870 Å), and is 7.1 Å thick, with its lowest 55% of atoms held and Al outermost. In rev-vdW-DF2 it had the lowest surface energy of 29 endings of 9 low-index faces that aren't polar, each in its smallest cell, at chemical potentials midway between those of the film's equilibria with its two neighbouring solids. In rev-vdW-DF2's tests of this slab with Cl, CO and an adatom, a finer k-mesh than the energies' moved an energy of adsorption by up to 0.07 eV (5.8%), a wider cell (where the site was the same) by 0.02 eV (1.8%), and more held layers by 0.10 eV (8.0%), where the percentages are of those energies' mean size. The film is taken to be this form of the crystal, though it may grow in another, or be amorphous.", "method": "Plane-wave PAW DFT in our DFT code. rev-vdW-DF2 made the structures and vibrations, from starts that learned potentials proposed, and r²SCAN+rVV10, optB88-vdW and RPBE are single points on those structures. optB88-vdW is close kin to rev-vdW-DF2, so their agreement shows little, and RPBE has no dispersion, so it binds large fragments too weakly. A star marks what is adsorbed. Each fragment is alone in its cell on a clean face, where a film that grows is crowded and rough. Energies are electronic, with no zero-point energy unless they say so. The slab is Al64Cu24, with its lowest 48 atoms held, in a cell of 1.46 nm² by 25 Å, with a dipole correction. Its k-mesh is 3×3 for structures and 3×3 for energies, which are extrapolated from a Gaussian smearing of 0.2 eV. Each energy had a search for lower electronic states. rev-vdW-DF2's also tested for a magnet, and the other methods have spin only where it found one. Wavenumbers are with the slab held still, so by the reduced mass the stretch of a bond to one of its atoms is too low, by up to about half where that atom is much the lighter. Reactants and products are each at their lowest found, and apart, from runs that aren't among those timed here. For a metal complex that any cycle doses, a whole silane, H2, O2, O3 and N2O, that is only among the forms in which it lands from the gas. Atoms count as bonded within 1.22 times the sum of their covalent radii plus 0.1 Å, and hollows of different stacking aren't told apart.", "search": "The learned potential PET-MAD began 18 scans and 40 guesses with the bonds half made, and refined the lowest, which it also tried at 24 other places. Another learned potential climbed from 32 copies of the lowest tops. DFT tried 4 of the lowest paths, and a lower one may exist. Moves between sites and conformers are taken to be faster than the step. One calculator jumped between all these structures, which is the likely cause of any warning on its trajectory's energy.", "known_errors": ["Against 15 barriers of small molecules on Ru, Rh, Ir and NiAl, derived from measurements (three are those of functionals that match molecular beams, one of them RPBE), the mean absolute error was 0.41 eV (46% of the mean size) in rev-vdW-DF2, 0.50 (55%) in r²SCAN+rVV10, 0.35 (39%) in optB88-vdW and 0.16 (18%) in RPBE. On average rev-vdW-DF2 put the 7 from the gas 0.56 eV (77%) too low, the 5 splittings on the surface 0.29 eV (31%) too low and the 3 recombinations 0.28 eV (22%) too high. In rev-vdW-DF2, 29 differences between them of over 0.2 eV (0.87 on average) were 58% off, and 86% had the right sign. So rev-vdW-DF2 missed our pass mark (0.2 eV and 25%, with differences under 50% off and 85% right in sign). RPBE met it. Trends between faces are barely tested. No measured case had a halogen, a precursor or a large ligand, or was on Mo or a silicide.", "In all 26 whole reactions that were checked against tabulated enthalpies (of metal halides, carbonyls and RuO₄), all four methods put the way from the gaseous precursor to the film too far uphill, by a mean 1.6 to 1.9 eV a molecule (47% to 57% of the mean size). Their spread doesn't show this error, and how it's shared among the steps is unknown.", "A random 162 steps were searched again on PET-MAD alone, about three times as hard and from another seed. In rev-vdW-DF2 its top was over 0.1 eV lower (about 14% of a typical barrier) in 24, and that much higher in 11. Only 10 of the lower ones were converged saddles that lead to the products, and those were at most 0.5 eV lower.", "As a test of the program alone, VASP made r²SCAN+rVV10 single points on the same structures for 1099 steps of smaller fragments without spin. Its barriers differed from our DFT code's by a mean 0.004 eV (0.6% of their mean size), and by at most 0.03."], "outcome": "The top is a saddle that was converged on DFT's forces, with a negative curvature along its mode. DFT relaxations from its two sides gave the structures before and after it. Those could stop at 0.05 eV/Å, so either may be a shelf and no true minimum.", "top_above_the_reactants_eV": {"rev-vdW-DF2": 0.43, "r²SCAN+rVV10": 0.36, "optB88-vdW": 0.46, "RPBE": 0.43, "range": "0.10 eV, 24% of their mean size (0.10 eV without RPBE)"}, "reaction_energy_eV": {"rev-vdW-DF2": 0.19, "r²SCAN+rVV10": 0.22, "optB88-vdW": 0.19, "RPBE": 0.14, "range": "0.08 eV, 43% of their mean size (0.03 eV without RPBE)", "signs": "agree"}, "rates": {"about": "By transition-state theory, at kT/h over the highest in free energy of the top and the two sides, with no tunnelling, diffusion or count of equivalent paths. Where two fragments meet, a constant is per site, and is to be multiplied by both coverages. The adsorbate's atoms vibrate harmonically on a rigid slab, with imaginary modes and those under 50 cm⁻¹ raised to that, which understates the entropy of what is loosely bound.", "°C": [200, 300, 400], "forward": {"rev-vdW-DF2_zero_point_change_to_the_top_eV": -0.05, "rev-vdW-DF2_prefactor_over_the_top_at_300_°C_per_s": "5.3e+12", "log10_rate_constant_per_s": {"rev-vdW-DF2": [8.7, 9.4, 10.0], "r²SCAN+rVV10": [9.4, 10.0, 10.5], "optB88-vdW": [8.3, 9.1, 9.7], "RPBE": [8.7, 9.5, 10.0], "range": [1.1, 0.9, 0.8], "range_without_RPBE": [1.1, 0.9, 0.8]}}, "backward": {"rev-vdW-DF2_zero_point_change_to_the_top_eV": -0.03, "rev-vdW-DF2_prefactor_over_the_top_at_300_°C_per_s": "6.4e+12", "log10_rate_constant_per_s": {"rev-vdW-DF2": [10.6, 11.0, 11.3], "r²SCAN+rVV10": [11.6, 11.8, 12.0], "optB88-vdW": [10.2, 10.7, 11.0], "RPBE": [10.0, 10.5, 10.9], "range": [1.6, 1.3, 1.1], "range_without_RPBE": [1.4, 1.1, 1.0]}}}, "in_rev-vdW-DF2": {"apart": {"AlH(CH3)2Cl*": "Al to 3 Al; Cl to 1 Al; H to 1 Al", "Al(CH3)2Cl*": "Al to 2 Al; Cl to 1 Al", "H*": "H to 1 Al"}, "along_the_path": {"before": {"eV_against_the_top_on_the_structures_mesh": -0.44, "parting_Al1–H11_Å": 1.83, "bonded": "Al to 3 Al; Cl to 1 Al; H to 1 Al"}, "top": {"eV_against_the_top_on_the_structures_mesh": 0.0, "parting_Al1–H11_Å": 3.71, "bonded": "Al to 2 Al; Cl to 1 Al; H to 1 Al"}, "after": {"eV_against_the_top_on_the_structures_mesh": -0.25, "parting_Al1–H11_Å": 4.58, "bonded": "Al to 2 Al; Cl to 1 Al; H to 2 Al"}}, "at_the_top": {"bonds_to_the_slab_Å": {"Al1–Al(s)": [2.83, 2.83], "Cl10–Al(s)": [2.38], "H11–Al(s)": [1.63]}, "own_bonds_Å": {"Al1–C2": 1.98, "Al1–C6": 1.98, "Al1–Cl10": 2.33}, "bader_charge_e": -1.12, "bader_charges_e": {"Al1": 1.92, "C2": -0.71, "C6": -0.71, "Cl10": -0.88}, "work_function_eV": {"clean": 4.06, "with_it": 4.21}, "largest_move_of_a_slab_atom_Å": 0.25, "wavenumbers_cm-1": "397i 49 61 65 80 111 124 130 136 140 172 213 294 430 544 572 611 656 661 709 1163 1167 1387 1392 1392 1402 1625 2914 2916 2988 2989 3006 3006", "structure_Å": "Al1 0.00 0.00 2.42; C2 1.64 0.78 3.21; H3 1.89 1.79 2.84; H4 2.51 0.13 3.03; H5 1.48 0.85 4.30; C6 -0.78 -1.64 3.21; H7 -0.85 -1.48 4.30; H8 -0.14 -2.51 3.03; H9 -1.79 -1.88 2.85; Cl10 -1.64 1.65 2.55; H11 2.54 -2.54 1.47; Al(s) -0.90 -1.00 -0.07; Al(s) 1.00 0.90 -0.07; Al(s) -2.02 2.02 0.22; Al(s) 2.05 -2.05 -0.01"}}, "run_times": ["a search for a fragment's poses with the learned potential PET-MAD (99 atoms): 627 s on 16 vCPUs (AMD EPYC).", "a search for a step's saddles with the learned potential PET-MAD (99 atoms): 799 s on 16 vCPUs (AMD EPYC).", "rev-vdW-DF2 search for a saddle and its ends in our DFT code, with the learned potential PET-MAD choosing the steps, 2 runs (99 atoms): 809 to 1,548 s each on 16 vCPUs (AMD EPYC).", "rev-vdW-DF2 relaxation of a slab in our DFT code (88 atoms): 45 s on 16 vCPUs (AMD EPYC).", "rev-vdW-DF2 single point on a slab in our DFT code, with a search for lower electronic states, 3 runs (88 to 99 atoms): 29 to 332 s each on 16 vCPUs (AMD EPYC).", "r²SCAN+rVV10 single point on a slab in our DFT code, with a search for lower electronic states, 2 runs (88 to 99 atoms): 112 to 158 s each on 16 vCPUs (AMD EPYC).", "optB88-vdW single point on a slab in our DFT code, with a search for lower electronic states, 2 runs (88 to 99 atoms): 32 to 73 s each on 16 vCPUs (AMD EPYC).", "RPBE single point on a slab in our DFT code, with a search for lower electronic states, 2 runs (88 to 99 atoms): 34 to 59 s each on 16 vCPUs (AMD EPYC).", "searches for saddles and their ends with a learned potential, and not DFT (99 atoms): 15 s on one shared H100.", "rev-vdW-DF2 force constants of an adsorbate by finite differences in our DFT code, 2 runs (99 atoms): 955 to 1,295 s each on 16 vCPUs (AMD EPYC)."]}